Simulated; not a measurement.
{"formula": "Ca3Mg2Al9", "space_group": "Immm", "property": "optical response and colour of a metal", "method": {"name": "r²SCAN", "program": "dft", "known_error": "In our tests on 21 metals, its reflectance near 633 nm missed the measured one by 4 percentage points in the median, but by 19 to 28 in copper, TiN and AuAl₂, and in an earlier test by 38 in VN."}, "notes": ["The spectrum is that of independent particles, without local fields or spin–orbit coupling. The free electrons' damping isn't calculated, but taken as 0.1 eV. The transitions between bands are smeared by 0.1 eV, and their lifetimes, which would smooth peaks and dips, are left out.", "A reflectance is a flat surface's at normal incidence, and the colour is that of its mirror reflection in daylight. They and ε are means over polarisations. The film is free-standing and has that mean ε, and the sunlight is AM1.5G. The sphere is far smaller than the wavelength, and a value for a range is a mean over photon energy.", "The lowest plasmon is taken as the first energy at which ε₁ rises through zero with an ε₂ under 2, or under 5 if that zero is sharp. The strongest peak of energy loss can lie far higher. Over 8 eV ε₁ often grazes zero, so the plasmon can be many eV wide, and another zero could have counted. Its energy hasn't been tested against measurement."], "structure": {"cell": {"a": 4.485, "b": 9.906, "c": 13.411}, "sites": [["Ca", "2a", 0, 0, 0], ["Ca", "4i", 0, 0, 0.2986], ["Mg", "4h", 0, 0.1881, 0.5], ["Al", "2d", 0.5, 0, 0.5], ["Al", "8l", 0, 0.2795, 0.1446], ["Al", "8l", 0, 0.3665, 0.3385]], "relaxed_in": "r²SCAN", "starting_structure": "a calculated one from the Alexandria database"}, "values": {"unscreened_plasma_energy_of_free_electrons_eV": 4.04, "least_unscreened_plasma_energy_over_polarisations_eV": 3.57, "polarisation_of_plasmon_and_onset": "along c", "lowest_plasmon_eV": 13.16, "interband_onset_eV": null, "reflectance_percent": {"450 nm": 69, "550 nm": 66, "633 nm": 62, "650 nm": 62}, "permittivity_at_633_nm": {"ε1": -1.4, "ε2": 32}, "interband_ε2": {"0.5 eV": 59, "0.75 eV": 41, "1 eV": 27, "1.25 eV": 29, "1.5 eV": 31, "2 eV": 32, "3 eV": 16, "5 eV": 3.5}, "plasmonic_quality_−ε1/ε2_at_633_nm": 0.05, "colour_CIELAB": {"L*": 85, "a*": -2, "b*": -3, "C*": 4}, "sunlight_absorbed_by_an_opaque_piece_percent": 35, "daylight_through_a_10_nm_film_percent": 12, "width_of_hyperbolic_range_eV": 0.0, "absorption_of_a_small_sphere_in_water_um2_per_um3": {"400 to 700 nm": 9.6, "700 to 1350 nm": 4.6}, "mean_interband_ε2_from_800_to_2500_nm": 35}, "ground_state": {"method": "r²SCAN", "program": "dft", "energy_above_hull_meV_per_atom": 24, "magnetic_order": "none"}, "notes_on_the_results": {"notes": ["The free electrons' plasma energy is 4.04 eV (3.9 along a, 3.6 along b and 4.6 along c). The plasmon is given for light polarised along c, where the crystal conducts best. That polarisation's ε₁ first rises through zero at 1.24 eV, but with an ε₂ of 22 that is too damped to count as a plasmon. The lowest zero that is sharp, or has little loss, is the plasmon at 13.16 eV.", "For light polarised along c, the ε₂ of the transitions between bands is already over 1 at 0.3 eV, the lowest energy that is looked at, so no onset is given. A clear window, in which it stays under 1 just above the plasmon, is looked for only where the plasmon lies under 5 eV.", "At 633 nm, by axis, ε is 3.6 + 30i along a, −4.3 + 32i along b and −3.6 + 34i along c. Depending on the polarisation, it reflects 58% along a, 63% along b and 64% along c, a contrast of 6 points.", "The absorption of a small sphere of it in water has no strong, clear peak between 0.5 and 5 eV, but rises to 112 μm² per μm³ by 5 eV. The sphere's plasmon needs ε₁ near −3.5 and a small ε₂.", "From 1.64 eV to 2.17 eV, ε₁ is negative for one polarisation and positive for another, and that is the widest of several such stretches. But to count as hyperbolic it has to be larger in size than ε₂ in both, and no such range is 0.05 eV wide. Within that stretch it comes nearest at 2.00 eV, where ε is 3.7 + 30i along a, −4.6 + 31i along b and −4.3 + 34i along c."]}, "run_times": {"this_property": ["r²SCAN single point with independent-particle optics (14 atoms, 288 k-points, 100 empty bands): 7.9 min on 16 vCPUs (AMD EPYC)."]}}